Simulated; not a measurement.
{"formula": "Mg2TaPd3Sb3", "space_group": "Cc", "property": "spin–orbit splittings at the band edges", "method": {"name": "r²SCAN with spin–orbit coupling", "program": "dft", "known_error": "In our tests on 11 semiconductors with no atom heavier than tellurium, r²SCAN's split-off energies were typically 5% under the measured ones (in Carrier and Wei, arXiv:cond-mat/0403409), while its gaps are usually too narrow, and its spin splittings have had only one test against measurement (Sakano et al., arXiv:1205.3005)."}, "notes": ["The bands, and so the gap, were made self-consistent with spin–orbit coupling, with no atom moved.", "Coordinates of k are in the reciprocal axes of the conventional cell."], "caution": "The crystal's structure or ground state is in some doubt; see the notes after the results.", "structure": {"cell": {"a": 7.692, "b": 13.285, "c": 7.682, "beta": 109.58}, "sites": [["Mg", "4a", 0, 0.0835, 0], ["Mg", "4a", 0.0048, 0.2506, 0.5002], ["Ta", "4a", 0.0048, 0.4165, 0.0011], ["Pd", "4a", 0.3655, 0.4162, 0.1222], ["Pd", "4a", 0.3832, 0.2429, 0.6227], ["Pd", "4a", 0.3877, 0.076, 0.1342], ["Sb", "4a", 0.2469, 0.0834, 0.7545], ["Sb", "4a", 0.2554, 0.2466, 0.2496], ["Sb", "4a", 0.257, 0.4133, 0.7482]], "relaxed_in": "r²SCAN", "starting_structure": "a calculated one from the Open Quantum Materials Database"}, "values": {"r²SCAN_gap_without_the_coupling_eV": 0.47, "r²SCAN_gap_with_the_coupling_eV": 0.45, "valence_top_at": "near k = (0.03, 0, 0.02)", "conduction_bottom_at": "near k = (0.46, 0.04, −0.46)", "valence_spin_splitting_meV": 30, "valence_spin_splitting_coefficient_α_eV_Å": 0.45, "conduction_spin_splitting_meV": 25}, "ground_state": {"method": "r²SCAN", "program": "dft", "energy_above_hull_meV_per_atom": 0, "magnetic_order": "none"}, "notes_on_the_results": {"notes": ["Without the coupling, the valence edge at Γ has three levels within 155 meV. With it, the second pair of levels there lies 105 meV lower than the first, and the third 166 meV lower. The closest fit to one threefold level has a split-off energy of 54 meV. That doesn't count as a value, since unrelated levels can fit an energy so far under their spread by chance.", "Without the coupling, the conduction edge isn't a threefold level that lies clear of the other bands, so it gets no split-off energy.", "Spins at the valence edge: the band's two branches lie 30 meV apart. The edge lies 0.035 Å⁻¹ from Γ, where time reversal makes them meet, and 7.2 meV higher than the band there. Near Γ they part by 2αk, with a linear coefficient α of 0.45 eV Å roughly along [2 0 3], 0.37 along [0 1 0], and next to nothing at right angles to both. The spins turn the opposite way to k as k goes round the point, in Dresselhaus's pattern. Their component along any one axis makes up at most 60% of their squared length, with each direction of k weighted by its splitting squared. Rashba's pattern makes up 3% of the spins' squared length, with the same weights.", "Spins at the conduction edge: the band's two branches lie 25 meV apart. The edge is a valley away from the k-points at which time reversal makes them meet, so it has no linear coefficient. Of such points the band comes nearest to the edge at the zone-boundary point k = (0, 1, 0), 74 meV higher, near which its branches part by 2αk, with α of 0.24 eV Å across [1 0 −2] and next to nothing along it.", "The remaining notes are on the crystal's structure and ground state.", "Without spin–orbit coupling, a narrow gap in r²SCAN of a compound of Sb, Te, Hg or Tl can be too wide as well as too narrow."]}, "run_times": {"this_property": ["r²SCAN+SOC single point with band energies (18 atoms, 36 k-points, with a search for the band edges over many further k-points): 1.9 min on 16 vCPUs (AMD EPYC)."]}}